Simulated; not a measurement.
{"material": "amorphous Be₀.₉Er₀.₁O₁.₀₅ on Ge", "family": "amorphous insulators on silicon, germanium and other cubic channels", "design": {"channel": "Ge", "host": "Be", "guest": "Er", "share": 0.1, "nitrogen": 0}, "what": "one periodic stack of amorphous Be₀.₉Er₀.₁O₁.₀₅ and Ge(001), with two interfaces", "formula": "Be77Er8Ge88O105", "method": "A stack is periodic, with two abrupt interfaces on Ge(001), and has no native oxide, interlayer, hydrogen or fixed charge. The insulator has just enough extra anions to take the electrons of the faces' cut bonds. The insulator was melted and quenched between the faces by the learned potential PET-MAD, with every mass set to 25 u, under restraints that keep the channel whole, its back bonds free of anions, the anions apart and the film unpolarised. Then r²SCAN relaxed it for up to about eight steps at one k-point, with the channel's inner planes held, and lined up the two sides by the potentials at their atoms. The insulator's edges are medians over 6 cells of the glass alone, which PET-MAD quenched and r²SCAN relaxed. They are from PBE0 with 1/ε∞ of exact exchange, in one snapshot of PET-MAD's zero-point and 300 K vibrations. The channel's edges are HSE06's at r²SCAN's lattice, with the valence edge raised as spin–orbit coupling raises r²SCAN's. The code is our DFT code, but for the channel's lattice and spin–orbit shift and the glass's ε∞, which are VASP's.", "check_against_measurements": {"summary": "This method failed its check, against internal photoemission from one group on 12 channels and photoemission from seven groups on silicon. Between channels, a change in the insulator's conduction edge over the channel's valence edge was 0.68 eV off (root mean square), where 0.5 was allowed and predicting no change gives 0.70. A change of insulator was 0.69 eV off for electrons, against 0.64, and 0.87 for holes, against 0.92. Without silica, both were about twice as far off as predicting no change. Against internal photoemission, the conduction edges of insulators other than silica lay 0.5 eV too low on silicon, on average, and 0.5 eV too high on germanium. Barriers for holes were 0.7 eV too high on average, and Al₂O₃'s and HfO₂'s on silicon 0.9 to 2.3 eV too high. Nine of the alloy channels weren't compared, SiGe among them. The channel's gap, which the barrier for electrons subtracts, is unchecked, as are the density, the permittivity and the bonds.", "properties": {}}, "known_limit": "Where our DFT code holds a lanthanide's 4f shell in the core, it uses pslibrary's PAW files with an added f projector. That projector was set by agreement with VASP, so a repeat in VASP isn't wholly independent.", "caveats": ["The potential feels no long-range field, and it sets where the ions near the interface end up, and so the interface's dipole. Melting eight pairs again in r²SCAN moved their mean barriers by up to 0.7 eV, and the standard errors leave that out.", "A stack has a gap if r²SCAN gives it over 0.3 eV at its one k-point. The others are averaged in, and the mean is unsound if they are the majority.", "The learned potential treated Er as Y. DFT has Er with its 4f shell in the core, so the edges leave out any 4f levels.", "By our own rule, a cell is partly crystallised if its cations' strongest Bragg peak is over half a perfect crystal's. Glassy ones have 0.15 to 0.4 of it, and some lie between.", "The hybrid's gaps of these glasses can miss those of real films by about 2 eV either way. Silica's is 9.9 eV against a measured 8.9 (Afanas'ev and Stesmans, 2000)."], "this_stack": {"electron_barrier_ev": 3.653, "hole_barrier_ev": 3.432, "r2scan_gap_at_one_k_point_ev": 0.907}, "mean_of_all_stacks": {"electron_barrier_ev": 3.833, "hole_barrier_ev": 3.253, "percent_with_a_gap": 90.0}, "partly_crystallised": false, "strongest_bragg_peak_of_the_cations": 0.152, "mean_atom_of_the_channel_faces": {"bonds_to_insulator_anions": 2.062, "bonds_to_insulator_cations": 0.062, "bonds_along_the_face": 0.0, "share_with_under_four_bonds": 0.0}, "largest_force_left_ev_angstrom": 0.135, "quench_ps": 14.7, "structure_from_learned_potential": {"lattice_angstrom": [[11.361, 0.0, 0.0], [0.0, 11.361, 0.0], [0.0, 0.0, 30.606]], "sites_fractional": [["Ge", 0.9815, 0.9872, 0.4632], ["Ge", 0.2878, 0.2721, 0.4593], ["Ge", 0.0173, 0.5178, 0.4657], ["Ge", 0.2492, 0.7194, 0.467], ["Ge", 0.5317, 0.9846, 0.4829], ["Ge", 0.7539, 0.2402, 0.4593], ["Ge", 0.4978, 0.4903, 0.4617], ["Ge", 0.7887, 0.7672, 0.4561], ["Ge", 0.1265, 0.3709, 0.4194], ["Ge", 0.4081, 0.1185, 0.4244], ["Ge", 0.141, 0.8775, 0.4239], ["Ge", 0.3817, 0.6226, 0.4149], ["Ge", 0.6369, 0.3785, 0.4169], ["Ge", 0.8706, 0.115, 0.4121], ["Ge", 0.6305, 0.8797, 0.4207], ["Ge", 0.898, 0.6294, 0.4123], ["Ge", 0.0012, 0.2485, 0.372], ["Ge", 0.2625, 0.0081, 0.3762], ["Ge", 0.0166, 0.7626, 0.3706], ["Ge", 0.2475, 0.4993, 0.3714], ["Ge", 0.5067, 0.2519, 0.3723], ["Ge", 0.7446, 0.9949, 0.3689], ["Ge", 0.5046, 0.7544, 0.3727], ["Ge", 0.7576, 0.5068, 0.3715], ["Ge", 0.125, 0.125, 0.3248], ["Ge", 0.375, 0.375, 0.3248], ["Ge", 0.125, 0.625, 0.3248], ["Ge", 0.375, 0.875, 0.3248], ["Ge", 0.625, 0.125, 0.3248], ["Ge", 0.875, 0.375, 0.3248], ["Ge", 0.625, 0.625, 0.3248], ["Ge", 0.875, 0.875, 0.3248], ["Ge", 0.0, 0.0, 0.2784], ["Ge", 0.25, 0.25, 0.2784], ["Ge", 0.0, 0.5, 0.2784], ["Ge", 0.25, 0.75, 0.2784], ["Ge", 0.5, 0.0, 0.2784], ["Ge", 0.75, 0.25, 0.2784], ["Ge", 0.5, 0.5, 0.2784], ["Ge", 0.75, 0.75, 0.2784], ["Ge", 0.125, 0.375, 0.232], ["Ge", 0.375, 0.125, 0.232], ["Ge", 0.125, 0.875, 0.232], ["Ge", 0.375, 0.625, 0.232], ["Ge", 0.625, 0.375, 0.232], ["Ge", 0.875, 0.125, 0.232], ["Ge", 0.625, 0.875, 0.232], ["Ge", 0.875, 0.625, 0.232], ["Ge", 0.0, 0.25, 0.1856], ["Ge", 0.25, 0.0, 0.1856], ["Ge", 0.0, 0.75, 0.1856], ["Ge", 0.25, 0.5, 0.1856], ["Ge", 0.5, 0.25, 0.1856], ["Ge", 0.75, 0.0, 0.1856], ["Ge", 0.5, 0.75, 0.1856], ["Ge", 0.75, 0.5, 0.1856], ["Ge", 0.125, 0.125, 0.1392], ["Ge", 0.375, 0.375, 0.1392], ["Ge", 0.125, 0.625, 0.1392], ["Ge", 0.375, 0.875, 0.1392], ["Ge", 0.625, 0.125, 0.1392], ["Ge", 0.875, 0.375, 0.1392], ["Ge", 0.625, 0.625, 0.1392], ["Ge", 0.875, 0.875, 0.1392], ["Ge", 0.9952, 0.0039, 0.0927], ["Ge", 0.2464, 0.2574, 0.0924], ["Ge", 0.999, 0.4967, 0.0916], ["Ge", 0.2477, 0.7546, 0.091], ["Ge", 0.4971, 0.0003, 0.0943], ["Ge", 0.7477, 0.2545, 0.0922], ["Ge", 0.4907, 0.5034, 0.0921], ["Ge", 0.7537, 0.7477, 0.0931], ["Ge", 0.1204, 0.374, 0.0427], ["Ge", 0.3683, 0.1251, 0.0497], ["Ge", 0.114, 0.8765, 0.0457], ["Ge", 0.3678, 0.628, 0.0432], ["Ge", 0.6067, 0.3696, 0.0473], ["Ge", 0.8879, 0.1432, 0.0463], ["Ge", 0.6229, 0.8733, 0.0511], ["Ge", 0.8681, 0.6139, 0.0454], ["Ge", 0.0297, 0.2345, 0.986], ["Ge", 0.2291, 0.0221, 0.0036], ["Ge", 0.9995, 0.7361, 0.0007], ["Ge", 0.2146, 0.5316, 0.9975], ["Ge", 0.4992, 0.226, 0.9985], ["Ge", 0.7299, 0.0297, 0.0124], ["Ge", 0.5249, 0.7305, 0.003], ["Ge", 0.7157, 0.5045, 0.0018], ["O", 0.4521, 0.2616, 0.9447], ["Be", 0.1077, 0.6202, 0.882], ["O", 0.0983, 0.4827, 0.8758], ["Be", 0.6142, 0.0148, 0.6426], ["O", 0.2926, 0.4629, 0.7333], ["O", 0.0955, 0.5587, 0.7314], ["O", 0.84, 0.9641, 0.7417], ["Be", 0.0136, 0.6733, 0.7402], ["O", 0.2466, 0.629, 0.7972], ["Be", 0.4069, 0.7382, 0.7486], ["O", 0.1465, 0.6019, 0.4804], ["Be", 0.6563, 0.0464, 0.9313], ["O", 0.038, 0.7268, 0.7853], ["O", 0.5332, 0.018, 0.9166], ["O", 0.6511, 0.5175, 0.7259], ["Be", 0.8974, 0.1711, 0.524], ["Be", 0.0543, 0.0024, 0.8868], ["O", 0.1163, 0.0096, 0.6545], ["O", 0.3765, 0.3957, 0.4817], ["O", 0.9251, 0.9104, 0.6618], ["O", 0.5104, 0.6757, 0.7705], ["Be", 0.5062, 0.5407, 0.632], ["O", 0.069, 0.8877, 0.5513], ["O", 0.164, 0.9252, 0.8973], ["O", 0.3985, 0.8672, 0.7663], ["Be", 0.3384, 0.0747, 0.8324], ["O", 0.6719, 0.1283, 0.7692], ["O", 0.7338, 0.418, 0.9545], ["O", 0.3154, 0.6831, 0.7148], ["Be", 0.2201, 0.3438, 0.6244], ["Be", 0.8571, 0.605, 0.684], ["O", 0.4361, 0.2701, 0.7725], ["Be", 0.7411, 0.2392, 0.7932], ["O", 0.8416, 0.1783, 0.8248], ["Be", 0.3619, 0.5519, 0.7023], ["Be", 0.9272, 0.3325, 0.9248], ["O", 0.906, 0.7101, 0.7126], ["Be", 0.965, 0.4452, 0.8549], ["O", 0.1465, 0.5883, 0.5746], ["Be", 0.8627, 0.8975, 0.931], ["Be", 0.2394, 0.0004, 0.683], ["O", 0.4408, 0.6304, 0.9284], ["O", 0.5425, 0.9419, 0.6122], ["O", 0.7322, 0.1243, 0.8977], ["Be", 0.0846, 0.0243, 0.5469], ["O", 0.2614, 0.3791, 0.8126], ["Be", 0.731, 0.9907, 0.7761], ["O", 0.9339, 0.1369, 0.6993], ["Be", 0.4817, 0.7028, 0.5944], ["O", 0.8703, 0.2759, 0.4943], ["Be", 0.6895, 0.5715, 0.6133], ["O", 0.1373, 0.1238, 0.9739], ["O", 0.1555, 0.2366, 0.6439], ["Er", 0.9718, 0.4078, 0.762], ["Be", 0.2214, 0.2196, 0.5531], ["O", 0.6372, 0.6336, 0.9858], ["Be", 0.8003, 0.8477, 0.8441], ["Be", 0.6387, 0.9162, 0.711], ["O", 0.5104, 0.824, 0.9577], ["Be", 0.5718, 0.4476, 0.6947], ["O", 0.9173, 0.5355, 0.8164], ["Be", 0.354, 0.2329, 0.8979], ["Be", 0.7971, 0.6039, 0.8143], ["Be", 0.8106, 0.7063, 0.5919], ["Be", 0.6241, 0.6457, 0.5307], ["O", 0.3225, 0.982, 0.9591], ["O", 0.0603, 0.1019, 0.8514], ["Er", 0.1936, 0.7715, 0.5868], ["O", 0.6218, 0.458, 0.6226], ["O", 0.7946, 0.8244, 0.8941], ["O", 0.4467, 0.2862, 0.8614], ["Be", 0.7675, 0.4884, 0.9098], ["O", 0.5817, 0.7134, 0.8776], ["Be", 0.1813, 0.0467, 0.7459], ["Be", 0.1654, 0.45, 0.7039], ["O", 0.9305, 0.7877, 0.9534], ["Be", 0.3298, 0.3627, 0.7701], ["Be", 0.4521, 0.0043, 0.8771], ["O", 0.0536, 0.3532, 0.9451], ["O", 0.8984, 0.8586, 0.4898], ["O", 0.2539, 0.4913, 0.9437], ["Er", 0.6165, 0.2901, 0.9032], ["O", 0.9247, 0.701, 0.5602], ["Be", 0.2957, 0.6011, 0.8413], ["Be", 0.3438, 0.3854, 0.8552], ["O", 0.9009, 0.2117, 0.9489], ["Be", 0.7949, 0.9143, 0.6383], ["Be", 0.4179, 0.9001, 0.6255], ["O", 0.1656, 0.1053, 0.5729], ["Be", 0.619, 0.8747, 0.5726], ["O", 0.2225, 0.2127, 0.5041], ["O", 0.5828, 0.0347, 0.6918], ["O", 0.7921, 0.6424, 0.6409], ["Er", 0.5408, 0.829, 0.8154], ["O", 0.8665, 0.4015, 0.8887], ["Be", 0.8541, 0.8459, 0.7069], ["Be", 0.7748, 0.0828, 0.8503], ["Er", 0.9651, 0.3292, 0.6499], ["Be", 0.9568, 0.6887, 0.8241], ["O", 0.2011, 0.9102, 0.7295], ["O", 0.1009, 0.3285, 0.7156], ["O", 0.7368, 0.6678, 0.4951], ["O", 0.7456, 0.9629, 0.828], ["O", 0.6406, 0.3128, 0.8241], ["Be", 0.7468, 0.4162, 0.721], ["Be", 0.2454, 0.8284, 0.8718], ["Er", 0.3214, 0.5066, 0.5447], ["O", 0.9991, 0.0773, 0.5109], ["O", 0.7878, 0.2696, 0.6312], ["O", 0.4102, 0.9071, 0.5018], ["O", 0.2376, 0.6729, 0.882], ["Be", 0.1113, 0.5187, 0.6164], ["O", 0.6215, 0.9121, 0.7597], ["O", 0.4685, 0.03, 0.8265], ["O", 0.7203, 0.8418, 0.6819], ["Be", 0.2699, 0.902, 0.7784], ["Be", 0.9713, 0.0536, 0.6602], ["O", 0.2199, 0.8432, 0.8211], ["O", 0.3096, 0.7141, 0.5209], ["O", 0.6438, 0.3296, 0.6894], ["Be", 0.8536, 0.0972, 0.9263], ["O", 0.8029, 0.1279, 0.556], ["O", 0.7661, 0.9825, 0.9579], ["Er", 0.4783, 0.0728, 0.7536], ["Be", 0.1695, 0.2233, 0.6945], ["O", 0.6786, 0.5502, 0.8067], ["O", 0.6234, 0.4754, 0.8841], ["Be", 0.1627, 0.4069, 0.9174], ["O", 0.1444, 0.7786, 0.6562], ["Be", 0.1618, 0.7359, 0.802], ["Be", 0.1095, 0.1199, 0.6188], ["O", 0.9856, 0.4794, 0.6057], ["O", 0.526, 0.5511, 0.5129], ["O", 0.5776, 0.6752, 0.6316], ["Be", 0.8237, 0.1435, 0.6067], ["Be", 0.2616, 0.0031, 0.913], ["O", 0.3954, 0.8653, 0.8869], ["O", 0.3374, 0.9131, 0.6657], ["O", 0.796, 0.6189, 0.9102], ["Be", 0.6976, 0.0867, 0.5305], ["O", 0.7991, 0.3195, 0.7547], ["Be", 0.325, 0.5805, 0.912], ["Er", 0.7417, 0.1641, 0.7016], ["O", 0.0013, 0.6978, 0.8736], ["O", 0.1865, 0.4588, 0.6514], ["Be", 0.4191, 0.8052, 0.5364], ["Be", 0.5178, 0.5743, 0.8889], ["O", 0.244, 0.3209, 0.8889], ["Be", 0.4457, 0.934, 0.9416], ["Be", 0.1564, 0.3637, 0.8452], ["Be", 0.5071, 0.2806, 0.8152], ["O", 0.9363, 0.9997, 0.91], ["O", 0.6291, 0.97, 0.5312], ["O", 0.3288, 0.0946, 0.8835], ["Be", 0.6832, 0.351, 0.6406], ["O", 0.6514, 0.1495, 0.4886], ["O", 0.7469, 0.0468, 0.6361], ["Be", 0.0028, 0.5637, 0.5634], ["O", 0.7444, 0.8295, 0.5997], ["O", 0.4576, 0.4978, 0.6769], ["O", 0.7281, 0.6029, 0.5658], ["Be", 0.8988, 0.7124, 0.9076], ["O", 0.8692, 0.4682, 0.6978], ["O", 0.4146, 0.5791, 0.5955], ["Be", 0.9446, 0.0533, 0.74], ["O", 0.388, 0.5192, 0.8637], ["O", 0.8203, 0.7352, 0.8183], ["O", 0.3773, 0.8104, 0.5903], ["O", 0.056, 0.0698, 0.7662], ["Be", 0.609, 0.5857, 0.7652], ["O", 0.9648, 0.1341, 0.6173], ["O", 0.2594, 0.3377, 0.5771], ["Be", 0.4779, 0.7562, 0.912], ["Be", 0.7098, 0.7144, 0.8963], ["Be", 0.2529, 0.8092, 0.6908], ["Be", 0.828, 0.6082, 0.5294], ["Be", 0.2255, 0.5808, 0.7514], ["Be", 0.9604, 0.8173, 0.5362], ["Be", 0.6509, 0.4469, 0.835], ["O", 0.1105, 0.6405, 0.9801], ["Be", 0.9717, 0.1993, 0.8351], ["O", 0.6267, 0.1323, 0.9833], ["Be", 0.0605, 0.8828, 0.6592], ["O", 0.2541, 0.0532, 0.7947], ["O", 0.5513, 0.7565, 0.5505], ["O", 0.0266, 0.3253, 0.8277], ["O", 0.2495, 0.1226, 0.7109], ["Be", 0.6892, 0.7454, 0.6457], ["O", 0.9412, 0.5231, 0.5167], ["Be", 0.1184, 0.0649, 0.8097]]}, "structure_after_r2scan": {"lattice_angstrom": [[11.361, 0.0, 0.0], [0.0, 11.361, 0.0], [0.0, 0.0, 30.606]], "sites_fractional": [["Ge", 0.973, 0.9841, 0.4626], ["Ge", 0.2809, 0.2693, 0.459], ["Ge", 0.0108, 0.5165, 0.4642], ["Ge", 0.2408, 0.7157, 0.4656], ["Ge", 0.5212, 0.9815, 0.4792], ["Ge", 0.749, 0.2372, 0.4586], ["Ge", 0.4869, 0.4877, 0.461], ["Ge", 0.7817, 0.7629, 0.4549], ["Ge", 0.1205, 0.3674, 0.4198], ["Ge", 0.4031, 0.1202, 0.4242], ["Ge", 0.1357, 0.878, 0.4247], ["Ge", 0.3758, 0.6216, 0.4142], ["Ge", 0.6327, 0.3789, 0.4182], ["Ge", 0.8659, 0.1139, 0.4116], ["Ge", 0.6269, 0.8773, 0.4202], ["Ge", 0.8937, 0.6289, 0.4115], ["Ge", 0.9988, 0.2461, 0.3712], ["Ge", 0.2607, 0.0067, 0.3756], ["Ge", 0.0148, 0.7617, 0.3702], ["Ge", 0.243, 0.4961, 0.3711], ["Ge", 0.5061, 0.2507, 0.372], ["Ge", 0.7422, 0.9925, 0.3681], ["Ge", 0.5022, 0.7516, 0.3716], ["Ge", 0.7542, 0.5044, 0.3709], ["Ge", 0.125, 0.125, 0.3248], ["Ge", 0.375, 0.375, 0.3248], ["Ge", 0.125, 0.625, 0.3248], ["Ge", 0.375, 0.875, 0.3248], ["Ge", 0.625, 0.125, 0.3248], ["Ge", 0.875, 0.375, 0.3248], ["Ge", 0.625, 0.625, 0.3248], ["Ge", 0.875, 0.875, 0.3248], ["Ge", 0.0, 0.0, 0.2784], ["Ge", 0.25, 0.25, 0.2784], ["Ge", 0.0, 0.5, 0.2784], ["Ge", 0.25, 0.75, 0.2784], ["Ge", 0.5, 0.0, 0.2784], ["Ge", 0.75, 0.25, 0.2784], ["Ge", 0.5, 0.5, 0.2784], ["Ge", 0.75, 0.75, 0.2784], ["Ge", 0.125, 0.375, 0.232], ["Ge", 0.375, 0.125, 0.232], ["Ge", 0.125, 0.875, 0.232], ["Ge", 0.375, 0.625, 0.232], ["Ge", 0.625, 0.375, 0.232], ["Ge", 0.875, 0.125, 0.232], ["Ge", 0.625, 0.875, 0.232], ["Ge", 0.875, 0.625, 0.232], ["Ge", 0.0, 0.25, 0.1856], ["Ge", 0.25, 0.0, 0.1856], ["Ge", 0.0, 0.75, 0.1856], ["Ge", 0.25, 0.5, 0.1856], ["Ge", 0.5, 0.25, 0.1856], ["Ge", 0.75, 0.0, 0.1856], ["Ge", 0.5, 0.75, 0.1856], ["Ge", 0.75, 0.5, 0.1856], ["Ge", 0.125, 0.125, 0.1392], ["Ge", 0.375, 0.375, 0.1392], ["Ge", 0.125, 0.625, 0.1392], ["Ge", 0.375, 0.875, 0.1392], ["Ge", 0.625, 0.125, 0.1392], ["Ge", 0.875, 0.375, 0.1392], ["Ge", 0.625, 0.625, 0.1392], ["Ge", 0.875, 0.875, 0.1392], ["Ge", 0.9956, 0.0037, 0.0929], ["Ge", 0.2456, 0.2582, 0.0926], ["Ge", 0.9977, 0.4976, 0.0912], ["Ge", 0.247, 0.7544, 0.0908], ["Ge", 0.4965, 0.0002, 0.0943], ["Ge", 0.7503, 0.2525, 0.0928], ["Ge", 0.4902, 0.5035, 0.0922], ["Ge", 0.7529, 0.7468, 0.0933], ["Ge", 0.118, 0.3731, 0.0417], ["Ge", 0.3689, 0.1276, 0.0493], ["Ge", 0.1135, 0.8773, 0.0445], ["Ge", 0.3647, 0.6259, 0.042], ["Ge", 0.6125, 0.3715, 0.0488], ["Ge", 0.886, 0.1394, 0.0454], ["Ge", 0.6213, 0.8708, 0.0506], ["Ge", 0.8663, 0.6152, 0.0441], ["Ge", 0.0233, 0.2346, 0.9857], ["Ge", 0.2259, 0.0267, 0.0037], ["Ge", 0.9978, 0.7368, 0.9998], ["Ge", 0.2098, 0.5303, 0.9959], ["Ge", 0.5073, 0.2297, 0.0015], ["Ge", 0.7293, 0.0242, 0.0123], ["Ge", 0.5205, 0.7306, 0.0026], ["Ge", 0.7125, 0.5063, 0.0007], ["O", 0.4659, 0.2734, 0.9491], ["Be", 0.0978, 0.6192, 0.8804], ["O", 0.0872, 0.4819, 0.8733], ["Be", 0.6021, 0.0115, 0.6423], ["O", 0.278, 0.4598, 0.732], ["O", 0.0779, 0.5465, 0.7346], ["O", 0.8291, 0.9569, 0.741], ["Be", 0.9993, 0.6666, 0.7402], ["O", 0.2327, 0.6255, 0.7966], ["Be", 0.401, 0.7422, 0.7437], ["O", 0.144, 0.5933, 0.4794], ["Be", 0.6482, 0.0487, 0.9318], ["O", 0.0251, 0.7256, 0.784], ["O", 0.5238, 0.0183, 0.9163], ["O", 0.6359, 0.5159, 0.7232], ["Be", 0.8871, 0.1656, 0.5242], ["Be", 0.0461, 0.0018, 0.8848], ["O", 0.1005, 0.0107, 0.6532], ["O", 0.3646, 0.3957, 0.4816], ["O", 0.9129, 0.9069, 0.6602], ["O", 0.4979, 0.6755, 0.7691], ["Be", 0.4871, 0.542, 0.631], ["O", 0.0613, 0.8825, 0.5509], ["O", 0.156, 0.9235, 0.8952], ["O", 0.3912, 0.8701, 0.7636], ["Be", 0.3296, 0.0644, 0.8301], ["O", 0.6612, 0.124, 0.7679], ["O", 0.7271, 0.4172, 0.9534], ["O", 0.3186, 0.6946, 0.7073], ["Be", 0.2039, 0.3447, 0.6228], ["Be", 0.842, 0.6, 0.6826], ["O", 0.4256, 0.2631, 0.7719], ["Be", 0.7277, 0.2355, 0.7921], ["O", 0.8306, 0.1762, 0.8234], ["Be", 0.3457, 0.5585, 0.7013], ["Be", 0.9183, 0.3317, 0.9242], ["O", 0.8937, 0.7032, 0.7115], ["Be", 0.9532, 0.4439, 0.8524], ["O", 0.133, 0.5861, 0.5734], ["Be", 0.8569, 0.8966, 0.9298], ["Be", 0.2267, 0.003, 0.6801], ["O", 0.4321, 0.6324, 0.9266], ["O", 0.5314, 0.942, 0.6105], ["O", 0.7218, 0.1265, 0.8976], ["Be", 0.0767, 0.0195, 0.546], ["O", 0.249, 0.3822, 0.8092], ["Be", 0.7221, 0.986, 0.7757], ["O", 0.9167, 0.1341, 0.6984], ["Be", 0.4674, 0.7028, 0.5922], ["O", 0.8627, 0.2719, 0.495], ["Be", 0.6737, 0.5703, 0.6123], ["O", 0.1327, 0.1241, 0.9728], ["O", 0.1379, 0.2381, 0.6421], ["Er", 0.9514, 0.3999, 0.7598], ["Be", 0.2107, 0.218, 0.5524], ["O", 0.63, 0.6325, 0.9841], ["Be", 0.7895, 0.8456, 0.8434], ["Be", 0.6296, 0.9129, 0.7109], ["O", 0.4996, 0.8254, 0.9571], ["Be", 0.5572, 0.4482, 0.6905], ["O", 0.9042, 0.5321, 0.8135], ["Be", 0.3294, 0.2263, 0.8879], ["Be", 0.784, 0.6014, 0.8117], ["Be", 0.7977, 0.7035, 0.5907], ["Be", 0.612, 0.6435, 0.5293], ["O", 0.3159, 0.983, 0.9579], ["O", 0.0511, 0.1005, 0.8491], ["Er", 0.1847, 0.7663, 0.5851], ["O", 0.6066, 0.4576, 0.6236], ["O", 0.7878, 0.8223, 0.8933], ["O", 0.4325, 0.2855, 0.8604], ["Be", 0.7612, 0.4868, 0.9091], ["O", 0.5751, 0.7132, 0.8763], ["Be", 0.1699, 0.0446, 0.7434], ["Be", 0.1487, 0.4465, 0.7024], ["O", 0.926, 0.7868, 0.9524], ["Be", 0.3211, 0.3552, 0.7676], ["Be", 0.4442, 0.9947, 0.8764], ["O", 0.0447, 0.3541, 0.9442], ["O", 0.8916, 0.8542, 0.4887], ["O", 0.2453, 0.4896, 0.9412], ["Er", 0.6062, 0.2925, 0.9029], ["O", 0.9117, 0.6985, 0.5592], ["Be", 0.2857, 0.6044, 0.8409], ["Be", 0.3323, 0.3892, 0.8525], ["O", 0.8942, 0.2104, 0.948], ["Be", 0.7833, 0.9115, 0.6369], ["Be", 0.4055, 0.9029, 0.6225], ["O", 0.1537, 0.1041, 0.5723], ["Be", 0.6066, 0.874, 0.5708], ["O", 0.2224, 0.203, 0.504], ["O", 0.572, 0.0307, 0.6918], ["O", 0.7772, 0.6401, 0.6398], ["Er", 0.5257, 0.8244, 0.8139], ["O", 0.8583, 0.4, 0.8873], ["Be", 0.8425, 0.8405, 0.7058], ["Be", 0.7649, 0.0817, 0.8502], ["Er", 0.9487, 0.3268, 0.6482], ["Be", 0.9443, 0.686, 0.8228], ["O", 0.1923, 0.9096, 0.7272], ["O", 0.0818, 0.326, 0.7139], ["O", 0.726, 0.6644, 0.4938], ["O", 0.7363, 0.9617, 0.8278], ["O", 0.6287, 0.309, 0.8238], ["Be", 0.7291, 0.4123, 0.7191], ["Be", 0.238, 0.827, 0.8689], ["Er", 0.3056, 0.5066, 0.5425], ["O", 0.9887, 0.0719, 0.5109], ["O", 0.773, 0.2674, 0.6303], ["O", 0.3997, 0.9, 0.4969], ["O", 0.227, 0.6735, 0.8808], ["Be", 0.0968, 0.5173, 0.6154], ["O", 0.6121, 0.9078, 0.7599], ["O", 0.461, 0.0249, 0.8257], ["O", 0.7078, 0.8378, 0.6809], ["Be", 0.2605, 0.9, 0.7749], ["Be", 0.956, 0.0523, 0.6588], ["O", 0.2108, 0.841, 0.8178], ["O", 0.2982, 0.7112, 0.5201], ["O", 0.6273, 0.3256, 0.6882], ["Be", 0.8452, 0.0967, 0.9258], ["O", 0.789, 0.1229, 0.5549], ["O", 0.7609, 0.9815, 0.9567], ["Er", 0.4733, 0.0656, 0.7537], ["Be", 0.1519, 0.2222, 0.6927], ["O", 0.6656, 0.5455, 0.8042], ["O", 0.6133, 0.4748, 0.8828], ["Be", 0.151, 0.4069, 0.9155], ["O", 0.1352, 0.7793, 0.6529], ["Be", 0.1503, 0.7349, 0.799], ["Be", 0.0941, 0.1203, 0.6173], ["O", 0.9721, 0.4755, 0.6043], ["O", 0.5141, 0.5492, 0.5121], ["O", 0.5622, 0.6747, 0.6298], ["Be", 0.8083, 0.1413, 0.6055], ["Be", 0.2517, 0.0008, 0.9124], ["O", 0.3891, 0.858, 0.8807], ["O", 0.3246, 0.92, 0.6618], ["O", 0.788, 0.6174, 0.9101], ["Be", 0.6847, 0.0834, 0.5284], ["O", 0.7814, 0.3159, 0.7529], ["Be", 0.3169, 0.5802, 0.9107], ["Er", 0.7265, 0.1632, 0.7004], ["O", 0.9904, 0.6945, 0.8719], ["O", 0.1711, 0.4591, 0.6508], ["Be", 0.4075, 0.8034, 0.5336], ["Be", 0.5127, 0.5776, 0.8884], ["O", 0.228, 0.3183, 0.8849], ["Be", 0.4456, 0.9453, 0.9476], ["Be", 0.143, 0.3633, 0.8422], ["Be", 0.4962, 0.2767, 0.8146], ["O", 0.9281, 0.0001, 0.9082], ["O", 0.6147, 0.9682, 0.529], ["O", 0.3162, 0.0895, 0.8808], ["Be", 0.6673, 0.3473, 0.6396], ["O", 0.6433, 0.1459, 0.4859], ["O", 0.7346, 0.0443, 0.6359], ["Be", 0.9906, 0.5605, 0.5621], ["O", 0.732, 0.8274, 0.5984], ["O", 0.439, 0.4972, 0.6756], ["O", 0.7154, 0.5994, 0.5647], ["Be", 0.8908, 0.711, 0.907], ["O", 0.8536, 0.4625, 0.696], ["O", 0.3981, 0.5796, 0.5933], ["Be", 0.9318, 0.0483, 0.7385], ["O", 0.3764, 0.5197, 0.8619], ["O", 0.8076, 0.7323, 0.8174], ["O", 0.3653, 0.8126, 0.5875], ["O", 0.0444, 0.0655, 0.7643], ["Be", 0.5944, 0.5827, 0.763], ["O", 0.9495, 0.1345, 0.6162], ["O", 0.2426, 0.3401, 0.5752], ["Be", 0.4672, 0.7598, 0.9103], ["Be", 0.702, 0.7128, 0.8957], ["Be", 0.2474, 0.8101, 0.6871], ["Be", 0.8162, 0.6054, 0.5281], ["Be", 0.198, 0.5417, 0.7611], ["Be", 0.9513, 0.814, 0.5355], ["Be", 0.6394, 0.4441, 0.8338], ["O", 0.1059, 0.6391, 0.9786], ["Be", 0.9613, 0.197, 0.8329], ["O", 0.6223, 0.1235, 0.9848], ["Be", 0.0493, 0.8819, 0.6566], ["O", 0.2449, 0.0514, 0.7925], ["O", 0.5393, 0.7548, 0.5487], ["O", 0.0146, 0.3237, 0.8245], ["O", 0.2339, 0.1238, 0.7086], ["Be", 0.6747, 0.7436, 0.6444], ["O", 0.9316, 0.5225, 0.5151], ["Be", 0.1091, 0.0628, 0.8074]]}, "definitions": "The barrier for holes is the channel's valence edge less the insulator's, and that for electrons is the insulator's conduction edge less the channel's. By our own rule, the glass's valence edge passes over one filled level for every 20 anions, which in oxides usually puts it 0.2 to 0.7 eV under the highest, and with nitrogen can put it further. Its conduction edge passes over up to as many empty levels that are spread over fewer than ten atoms.", "run_times": ["r²SCAN and HSE06 on the channel's crystal in our DFT code (8 atoms): 44 s on 16 vCPUs (Intel Xeon).", "melt, quench and vibrations of the glass with PET-MAD, 6 runs (133 atoms): 4,150 to 4,262 s each on 4 vCPUs (AMD EPYC).", "r²SCAN relaxation of the glass in our DFT code, 6 runs (133 atoms): 213 to 544 s each on 16 vCPUs (AMD EPYC, Intel Xeon).", "levels of the glass in our DFT code, once with HSE06 and twice with dielectric-dependent PBE0, 6 runs (133 atoms): 151 to 273 s each on 16 vCPUs (AMD EPYC, Intel Xeon).", "melt and quench of the insulator on the channel with PET-MAD, 10 runs (278 atoms): 735 to 3,117 s each on 16 vCPUs (AMD EPYC, Intel Xeon).", "r²SCAN relaxation of the stack in our DFT code, 10 runs (278 atoms): 236 to 1,411 s each on 16 vCPUs (AMD EPYC, Intel Xeon)."]}